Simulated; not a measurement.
{"formula": "Cs3AsSe4", "space_group": "Pnma", "property": "surface energy and band edges", "of": {"face": "(0 1 1)", "termination": "half a plane of Se, with Se at 1.00 Å beneath it as cut"}, "method": {"name": "r²SCAN+rVV10 on a slab, with HSE06 for the band edges that are marked so", "program": "dft", "known_error": "In our tests on ten faces, ionisation energies were on average 0.4 eV off in HSE06 and 0.8 in r²SCAN, and up to 1.1 and 1.7 too low (MgO), and seven faces' affinities 0.3 and 0.4 eV off on average, and up to 0.9 and 1.2; the surface energy is untested."}, "notes": ["The band edges are the crystal's own, and leave out the face's states in the gap.", "The cut leaves half of one plane on each side, and a face that ends in a whole plane can have very different values.", "The cut breaks 17.3 Cs–Se (3.50 to 4.51 Å) bonds per nm², for the two new faces together.", "The slab is bare and stoichiometric. A learned potential (PET-OMat) chose its cut and starting positions, from which r²SCAN+rVV10 relaxed it, with its middle held. A reconstruction may have been missed.", "The remaining notes are on the crystal's structure and ground state.", "The gap in r²SCAN+rVV10 is typically 20 to 30% too narrow, by our tests."], "values": {"surface_energy_J_per_m2": 0.29, "ionisation_energy_eV": 5.12, "electron_affinity_eV": 3.32, "ionisation_energy_hse06_eV": 5.5, "electron_affinity_hse06_eV": 3.04, "gap_at_face_eV": 1.52, "filled_surface_states_above_valence_top_eV": 0.27, "tensile_surface_stress_averaged_over_directions_N_per_m": 0.2, "outer_atoms_move_out_from_slab_middle_A": {"Se": 0.1}}, "structure": {"cell": {"a": 9.973, "b": 11.903, "c": 10.132}, "sites": [["Cs", "4c", 0.1548, 0.25, 0.0959], ["Cs", "8d", 0.0389, 0.5391, 0.3018], ["As", "4c", 0.2277, 0.25, 0.5263], ["Se", "4c", 0.0143, 0.25, 0.4308], ["Se", "4c", 0.2088, 0.25, 0.7544], ["Se", "8d", 0.1606, 0.5878, 0.962]], "relaxed_in": "r²SCAN+rVV10", "starting_structure": "a calculated one from the Materials Project", "slab": {"atoms": 96, "thickness_A": 23.1, "surface_cell": {"a": 9.97, "b": 15.63, "gamma": 90.0}}}, "ground_state": {"method": "r²SCAN+rVV10", "program": "dft", "energy_above_hull_meV_per_atom": 0, "magnetic_order": "none"}, "notes_on_the_results": {"notes": ["Another cut of this face gives 0.26 J/m²."]}, "run_times": {"this_property": ["The learned potential PET-OMat, first guess at the structure, which DFT may not use (32 atoms): 14 s on 4 vCPUs (AMD EPYC).", "The learned potential PET-OMat, screening and relaxations of candidate slabs, 3 runs (at most 128 atoms): from 77 s (1 face) to 10 min (13 faces) on 16 vCPUs (AMD EPYC), summing to 14 min.", "r²SCAN+rVV10 relaxation in a fixed cell, 10 runs (4 k-points, cell with vacuum): from 54 s (64 atoms, 7 steps) to 4.8 min (96 atoms, 6 steps) on 16 vCPUs, summing to 23 min.", "r²SCAN+rVV10 single point, 18 runs: from 18 s (32 atoms, 18 k-points) to 4.4 min (96 atoms, 6 k-points, cell with vacuum) on 16 vCPUs, summing to 24 min.", "r²SCAN+rVV10 single point with band energies, 5 runs (6 k-points, bands at 12 k-points, cell with vacuum): from 53 s (64 atoms) to 7.7 min (96 atoms) on 16 vCPUs, summing to 25 min.", "r²SCAN+rVV10 single point with band energies (32 atoms, 8 k-points, bands at 1 k-point): 85 s on 4 vCPUs (Intel Xeon).", "HSE06 single point with band energies (32 atoms, 4 k-points, bands at 1 k-point): 27 s on 32 vCPUs (Intel Xeon).", "HSE06 single point, 5 runs (cell with vacuum): from 1.7 min (32 atoms, 4 k-points) to 10 min (64 atoms, 4 k-points) on 16 vCPUs (Intel Xeon), summing to 33 min.", "Together these used 32 vCPU-hours.", "These runs were for 5 cuts of its faces together."]}}